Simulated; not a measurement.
{"formula": "SrNbIr2Al", "space_group": "I-4m2", "property": "relaxed structure and formation energy", "method": {"name": "r²SCAN", "program": "dft", "known_error": "On alloys and other crystals with few anions or none in our tests, it missed measured formation enthalpies by 0.05 eV per atom and volumes by 1.5% on average. Its competing phases and elements may have used any of our builds. Put on one zero, their energies agreed within 0.13 meV per atom in nine of ten, but about one magnetic run in fifty ended in another state."}, "notes": ["A learned potential took the relaxation's first steps, and DFT finished it. No distortion of lower symmetry was looked for, except any that an order of spins or orbitals brings, so the crystal may be unstable against one.", "The values with spin–orbit coupling rest on a further run, with no atom moved. All the others leave it out.", "The hull is built from a list of measured and predicted phases of these elements, in the same method. Most of those were relaxed by a learned potential and then loosely by DFT, which in a few left the potential's cell as it was.", "In our tests the cohesive energies of 22 transition metals missed by 0.4 eV per atom on average, and a compound carries its elements' errors in proportion.", "The states at the Fermi level are averaged over about 0.1 eV.", "Our list of phases has no other structure of this formula, so none was compared."], "caution": "Some of these results are doubtful; see the notes after them.", "values": {"formation_energy_eV_per_atom": -0.647, "energy_above_hull_meV_per_atom": 55, "cohesive_energy_eV_per_atom": 5.86, "band_gap_eV": 0.0, "states_at_fermi_level_per_eV_per_atom": 0.83, "unenhanced_sommerfeld_coefficient_mJ_per_K2_per_mol_of_atoms": 1.96, "density_g_per_cm3": 9.8, "volume_Å3_per_atom": 20.06, "magnetic_order": "none", "formation_energy_with_spin_orbit_eV_per_atom": -0.643, "band_gap_with_spin_orbit_eV": 0.0, "states_at_fermi_level_with_spin_orbit_per_eV_per_atom": 0.68, "dimensions_of_bonding": 3, "is_polar": false, "nearest_neighbours_Å": {"Ir–Al": 2.58, "Nb–Ir": 2.58, "Sr–Ir": 3.28}, "neighbours": {"Sr": "8 Ir at 3.28 Å, 4 Nb at 3.49 Å and 4 Al at 3.49 Å", "Nb": "4 Ir at 2.58 Å, 4 Al at 3.01 Å and 4 Sr at 3.49 Å [distorted cuboctahedron]", "Ir": "2 Nb at 2.58 Å, 2 Al at 2.58 Å, 1 Ir at 2.62 Å and 4 Sr at 3.28 Å", "Al": "4 Ir at 2.58 Å, 4 Nb at 3.01 Å and 4 Sr at 3.49 Å [distorted cuboctahedron]"}, "lowest_mixture_of_other_formulas": [{"formula": "Ir2NbAl", "space_group": "P4/mmm", "share_of_atoms": 0.4, "formation_energy_eV_per_atom": -0.874, "structure_is_from": "OQMD"}, {"formula": "NbIr3Al2", "space_group": "P4/mmm", "share_of_atoms": 0.3, "formation_energy_eV_per_atom": -0.943, "structure_is_from": "Alexandria"}, {"formula": "Sr6Ir", "space_group": "Pnma", "share_of_atoms": 0.233, "formation_energy_eV_per_atom": -0.158, "structure_is_from": "Alexandria"}, {"formula": "Nb3Ir", "space_group": "Pm-3n", "share_of_atoms": 0.067, "formation_energy_eV_per_atom": -0.487, "structure_is_from": "the Materials Project"}], "energy_above_that_mixture_meV_per_atom": 55}, "structure": {"cell": {"a": 4.256, "c": 11.075}, "sites": [["Sr", "2a", 0, 0, 0], ["Nb", "2c", 0, 0.5, 0.25], ["Ir", "4e", 0, 0, 0.3817], ["Al", "2d", 0, 0.5, 0.75]], "relaxed_in": "r²SCAN", "before_relaxation": {"source": "a calculated one from the Alexandria database", "space_group": "I-4m2", "cell": {"a": 4.276, "c": 11.154}, "sites": [["Sr", "2a", 0, 0, 0], ["Nb", "2c", 0, 0.5, 0.25], ["Ir", "4e", 0, 0, 0.3821], ["Al", "2d", 0, 0.5, 0.75]]}}, "notes_on_the_results": {"notes": ["The formation energy is relative to fcc Sr (ferromagnetic in r²SCAN, unlike the real metal; the moments lower that metal by about 8 meV per Sr atom), bcc Nb, fcc Ir and fcc Al.", "No lower state came from starting with parallel or opposed spins.", "Spin–orbit coupling's change in the states at the Fermi level is so large that it may come from a sharp peak in the density of states, and is then unreliable."]}, "run_times": {"relaxation_and_ground_state": ["The learned potential PET-MAD, first guess at the structure, which DFT may not use (5 atoms): 10 s on 4 vCPUs (AMD EPYC).", "r²SCAN single point, 14 runs: from 6 s (5 atoms, 400 k-points, light settings) to 32 s (10 atoms, 196 k-points, spin-polarised, light settings) on 4 vCPUs, summing to 3.7 min.", "r²SCAN single point, 2 runs (10 atoms, spin-polarised, light settings): 10 s (200 k-points) and 19 s (256 k-points) on 16 vCPUs (AMD EPYC).", "r²SCAN relaxation (5 atoms, 400 k-points, 5 steps): 14 s on 4 vCPUs (AMD EPYC).", "r²SCAN single point with band energies (5 atoms, 512 k-points, bands at 187 k-points): 27 s on 4 vCPUs (Intel Xeon).", "r²SCAN single point with density of states (5 atoms, 243 k-points, 1,944-point k-mesh for the density of states): 13 s on 4 vCPUs (AMD EPYC).", "r²SCAN+SOC single point with density of states (5 atoms, 243 k-points, 1,944-point k-mesh for the density of states): 13 s on 16 vCPUs (AMD EPYC).", "Together these used 30 vCPU-minutes."]}}